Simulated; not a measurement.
{"property": "core-level binding energies and their shifts (XPS)", "surface": "amorphous SiO₂ with 4.1 Si–CH₃ per nm²", "species": "CF2 (difluorocarbene), after a reaction on the surface. It has become CHF2 (with H from the slab, bonded to the surface's C). Within the slab 1 C–H bond opened.", "structure_from": "r²SCAN+rVV10 in our DFT code relaxed it, after a search with a learned potential. That search was for the whole adsorbate and met this product on the way, so other products may lie lower, and the barrier to it wasn't calculated. In that functional it lies at -2.80 eV from the clean slab and the free adsorbate.", "series": ["Core levels of the products of the adsorption of CF2 on the metals, nitrides and oxides that meet in selective deposition, changing the surface", "Core levels of the products of the adsorption of CF2 on amorphous SiO₂, changing how the surface is ended"], "slab": "The slab was cut from a glass that the learned potential PET-MAD-S 1.6 quenched from the melt, and that r²SCAN+rVV10 relaxed to zero stress. Its lower part is held, and the cut bonds there are capped with H or OH. That potential chose which silanols to condense, and annealed the top, and r²SCAN+rVV10 then chose among several forms. CH₃ took the place of every silanol's OH, and one Si bears two. Here its cell has 54 O, 29 Si, 24 H, 7 C and 2 F in all, on 1.45 nm², which makes 0.69 of the added species per nm². This is one patch of 1.5 nm² of one glass, whose sites differ from each other and from other patches'. It has strained small rings, and hollows about 5 Å deep. Its CH₃ are crowded, so taking one off can also release strain.", "definition": "A binding energy is the energy that takes one electron out of that atom's core shell, with the other electrons relaxed and the nuclei held, as in the main line of an X-ray photoelectron spectrum (XPS). It counts from the clean face's vacuum level, with the substrate's own lines held where they are on the clean face, as spectra are aligned in practice. A measured spectrum counts from the sample's Fermi level, and so lies several eV lower, so it's the distances between the lines here, the substrate's included, that compare with one. A shift is this line less the other, so that a positive one is a higher binding energy. Its initial-state part is the change in the depth of the shell's Kohn–Sham level without a hole, and its final-state part is the rest, which is negative where the hole is better screened. Satellites, multiplets and vibrations are left out.", "method": "Plane-wave PAW DFT in VASP 6.6.1, in r²SCAN, HSE06 and PBEsol, all on that one structure, with a cutoff of 450 eV, real-space projectors, Gaussian smearing of 0.05 eV, the Γ point, and the Coulomb kernel cut off across the vacuum. The PAW files are O, Si_GW, H, C and F. Each energy is the difference of two self-consistent total energies, with and without the hole (ΔSCF). The hole is spherical and has no spin, and the rest of the core is frozen. The runs have no spin. The electron leaves the slab. Our own classical correction turns the thin slab, with a hole in every cell, into a thick solid with one hole. It treats the hole as a charge in a layered dielectric (after Komsa and Pasquarello, Phys. Rev. Lett. 110, 095505, 2013), whose permittivity is the slab's own answer to a field in r²SCAN. With a hole the bands' fillings are held, with few or no empty bands, so VASP's warnings of too few bands and of their order are expected. The energy is minimised until a step gains under 3 meV, or for at most 16 steps (twice, if those still gain over 30), in PBEsol from the ground state's orbitals, and then in each other functional from the last one's. That aims at the state which grows out of the ground state, though where the hole pulls an empty level down, electrons can drift into it. Charges are Bader's, from critic2, and count the hole's own. They're only a rough guide to a shift, since a hole makes its atom's basin swell, and the border between two atoms of one element moves easily. So a species' gain of Bader electrons overstates what the hole draws from the slab, most of all where its atom is bonded to the surface. A bond here is a distance within about 0.4 Å of the sum of two covalent radii.", "scale": "The calculation gives only differences, so each functional is made to match one measured line of each element, which no shift depends on: C 1s at 290.84 eV in CH4 gas (as given by Wang and Chong, 2025); F 1s at 694.31 eV in HF gas (as given by Beach, 1985); O 1s at 539.9 eV in H2O gas (as given by Ozaki et al., 2016); Si 2p3/2 at 107.1 eV in SiH4 gas (our estimate from the 107.3 eV that Ozaki et al., 2016 give for Si 2p, which we take for the doublet's centre).", "known_errors": "Our lab check was on OH, water and small molecules on oxides, half of them on TiO₂. r²SCAN missed 14 measured shifts between two lines of one element in one sample by 0.30 eV on average, or 11% of their mean size (HSE06 by 0.31 eV and PBEsol by 0.29 eV), and by 1.1 at most, and had the right sign in 14 of the 14 of 0.2 eV or more. It missed 4 distances between lines of unlike elements by 0.34 eV on average, or 0.16% (HSE06 by 0.26 eV and PBEsol by 0.53 eV), and by 0.5 at most. That met our own marks. It had no case like this one, with such a species on this sort of substrate, so these values' errors may be larger. On the molecules by which we chose the PAW files, r²SCAN's shifts differed on average from those of all-electron PySCF, whose whole core relaxes, by 0.05 eV for C (1%; 10 molecules; 0.03 eV in the final-state part alone), 0.03 eV for F (3%; 8 molecules; 0.01 eV in the final-state part alone), 0.03 eV for O (2%; 8 molecules; 0.05 eV in the final-state part alone) and 0.18 eV for Si (7%; 6 molecules; 0.11 eV in the final-state part alone). In tests on a few insulators and semiconductors, a line moved by 0.03 eV on average and 0.16 at most with the holes twice as far apart, at the same coverage (21 holes, in PBEsol); by 0.03 eV on average and 0.10 at most with a thicker slab (9 holes, in PBEsol); by 0.01 eV on average and 0.08 at most with a finer k-mesh (15 holes, in PBEsol); by 0.03 eV on average and 0.13 at most with a cutoff of 600 eV and exact projectors (9 holes, in r²SCAN). Between our thin slabs of one compound, the distance of the substrate's own lines from each other varies by up to about 0.4 eV (0.7 in SrTiO₃). No shift of a surface species from a free molecule was checked against measurements, and such a one also has the error of the face's vacuum level. The lines are for this coverage, and include the field of the species in the other cells. In three PBEsol tests outside metals, a quarter of the coverage moved a line by 0.14 to 0.37 eV, or 14 to 27% of the species' change to the vacuum level. A line also depends on its structure: bonds 0.02 Å shorter moved one molecule's Hf 4f by 0.22 eV.", "substrate": {"about": "Its own lines are of a hole on one atom near the clean slab's middle, which is only 5 Å under its outermost atoms, moved by their initial-state shifts to the mean of that element's atoms there.", "binding_energy_eV": {"Si 2p3/2": {"r²SCAN": 108.09, "HSE06": 108.1, "PBEsol": 107.83}, "O 1s": {"r²SCAN": 537.34, "HSE06": 537.28, "PBEsol": 537.31}}, "standard_deviation_of_those_atoms'_levels_in_r²SCAN_eV": {"Si": 0.22, "O": 0.18}, "electronic_permittivity_in_the_slab's_middle_in_r²SCAN": 2.3, "change_of_the_vacuum_level_from_the_clean_face's_in_r²SCAN_eV": 0.33}, "lines": [{"line": "C 1s", "atom": "C1", "which_is": "C in CHF2, bonded to H and 2 F, and to C of the surface", "atoms_like_it_with_itself": 1, "bond_lengths_ang": {"H": [1.09], "F": [1.37, 1.38], "surface C": [1.5]}, "height_over_the_clean_face's_outermost_heavy_atom_ang": 0.0, "binding_energy_eV": {"r²SCAN": 294.59, "HSE06": 294.73, "PBEsol": 294.44}, "shifts": [{"from": "free CF2's C bonded to 2 F", "eV": {"r²SCAN": -3.61, "HSE06": -3.84, "PBEsol": -3.68}, "initial-state_part_in_r²SCAN_eV": -1.43, "final-state_part_in_r²SCAN_eV": -2.18}], "in_r²SCAN": {"bader_charge_without_and_with_the_hole_e": [1.13, 0.2], "species'_gain_of_bader_electrons_with_the_hole": 0.62, "correction_for_the_hole's_images_already_included_eV": 2.33}}, {"line": "F 1s", "atom": "F2", "which_is": "F in CHF2, bonded to C", "atoms_like_it_with_itself": 2, "bond_lengths_ang": {"C": [1.37]}, "height_over_the_clean_face's_outermost_heavy_atom_ang": 0.6, "binding_energy_eV": {"r²SCAN": 691.88, "HSE06": 691.88, "PBEsol": 691.86}, "shifts": [{"from": "free CF2's F bonded to C", "eV": {"r²SCAN": -3.61, "HSE06": -3.59, "PBEsol": -3.67}, "initial-state_part_in_r²SCAN_eV": -2.48, "final-state_part_in_r²SCAN_eV": -1.13}], "in_r²SCAN": {"bader_charge_without_and_with_the_hole_e": [-0.67, 0.07], "species'_gain_of_bader_electrons_with_the_hole": 0.32, "range_of_the_like_atoms'_initial-state_shifts_from_this_one_eV": [0.0, 0.06], "correction_for_the_hole's_images_already_included_eV": 2.38}}, {"line": "C 1s", "atom": "C3", "which_is": "surface C bonded to 2 H and Si, and to C of the species", "atoms_like_it_with_itself": 1, "bond_lengths_ang": {"H": [1.09, 1.09], "Si": [1.86], "species C": [1.5]}, "height_over_the_clean_face's_outermost_heavy_atom_ang": -1.5, "binding_energy_eV": {"r²SCAN": 289.43, "HSE06": 289.48, "PBEsol": 289.44}, "in_r²SCAN": {"bader_charge_without_and_with_the_hole_e": [-0.71, -1.41], "correction_for_the_hole's_images_already_included_eV": 2.22}}], "agreement_of_the_functionals": {"shifts_whose_sign_they_agree_on": 2, "shifts_whose_sign_they_disagree_on": 0, "their_mean_span": "0.15 eV, or 4% of the shifts' mean size"}, "clean_face's_top_atoms'_binding_energies_in_r²SCAN_eV": ["C bonded to 3 H and Si, 0.7 Å deep: 289.31"], "structure": {"about": "In Å, with z along the outward normal. The atoms with lines are numbered, and the rest of the species and the slab's nearest atoms follow.", "cell_ang": [[12.048, 0.0, 0.0], [-0.184, 12.041, 0.0], [0.0, 0.0, 22.0]], "atoms": ["C1 0.00 0.00 0.00", "F2 -1.14 -0.43 0.62", "C3 -0.21 0.15 -1.48", "H 0.80 -0.70 0.26", "F 0.32 1.21 0.57", "H -0.44 -0.84 -1.89", "H 0.74 0.44 -1.93", "Si -1.58 1.27 -2.04", "H -0.87 -2.80 -0.87", "O -3.00 0.72 -1.51", "O -1.67 1.28 -3.70", "O -1.54 2.79 -1.53", "O 1.00 3.09 -1.66", "H -0.49 4.11 0.81", "O 0.64 0.44 -4.37", "H 3.25 2.19 0.31", "O 2.15 -2.95 -1.46", "O -1.15 -1.96 -3.95", "H -0.23 -3.92 0.32", "O 2.85 1.27 -2.60", "C -0.47 -3.81 -0.73", "Si -0.40 3.93 -1.56", "Si -0.46 1.54 -4.75"]}, "run_times": ["the ground state of a slab in VASP, in PBEsol and then r²SCAN and then HSE06, with its answer to a field (116 atoms): 886 s on 16 vCPUs (AMD EPYC).", "a core hole of a slab in VASP, in PBEsol and then r²SCAN and then HSE06, 3 runs (116 atoms): 459 to 594 s each on 16 vCPUs (AMD EPYC, Intel Xeon)."]}